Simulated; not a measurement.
{"formula": "SrPdPtAl5", "space_group": "Imm2", "property": "plasma frequency and Fermi velocity", "method": {"name": "r²SCAN", "program": "The DFT code and BoltzTraP2 26.3.1", "known_error": "In our tests on 28 metals, its plasma frequencies missed the measured ones by 13% in the median and were mostly too high, most of all in the magnets Fe and FeSn, at 1.7 and 2.6 times the measured."}, "notes": ["BoltzTraP2 interpolated the bands from 560 irreducible k-points. The sums over the Fermi surface are at 300 K, without spin–orbit coupling. The plasma frequency is Drude's, unscreened. All electrons are taken to have one mean free path λ, which isn't calculated. Correlations that make electrons heavier are left out."], "structure": {"cell": {"a": 4.114, "b": 7.338, "c": 10.038}, "sites": [["Sr", "2a", 0, 0, 0], ["Pd", "2b", 0, 0.5, 0.2378], ["Pt", "2b", 0, 0.5, 0.7621], ["Al", "2b", 0, 0.5, 0.001], ["Al", "4d", 0, 0.1878, 0.3422], ["Al", "4d", 0, 0.1891, 0.6543]], "relaxed_in": "r²SCAN", "starting_structure": "a calculated one from the Open Quantum Materials Database"}, "values": {"plasma_frequency_eV": 4.87, "rms_fermi_velocity_1e5_m_per_s": 7.67, "resistivity_times_mean_free_path_1e-16_ohm_m2": 17.4, "lowest_plasma_frequency_eV": 4.32, "highest_plasma_frequency_eV": 5.53, "resistivity_times_mean_free_path_along_best_axis_1e-16_ohm_m2": 14.0, "resistivity_times_mean_free_path_along_worst_axis_1e-16_ohm_m2": 20.2}, "ground_state": {"method": "r²SCAN", "program": "dft", "energy_above_hull_meV_per_atom": 12, "magnetic_order": "none"}, "notes_on_the_results": {"notes": ["The plasma frequency is 5.53 eV along a, 4.68 along c and 4.32 along b, with a root mean square of 4.87. On their own k-mesh, these sums have 0.29 states per eV and atom at the Fermi level.", "The resistivity times λ is 14.0 × 10⁻¹⁶ Ω m² along a, 19.3 along c and 20.2 along b, with a harmonic mean of 17.4."]}, "run_times": {"this_property": ["r²SCAN single point with band energies (8 atoms, 288 k-points, bands at 98 k-points): 20 s on 4 vCPUs (AMD EPYC).", "r²SCAN single point with band energies, 4 runs (8 atoms, 288 k-points): from 15 s (bands at 244 k-points) to 18 s (bands at 320 k-points) on 16 vCPUs (AMD EPYC), summing to 66 s.", "BoltzTraP2, band interpolation and Boltzmann transport, 3 runs (8 atoms, 5 bands): from 7 s (98 irreducible k-points) to 9 s (560 irreducible k-points) on 4 vCPUs (Intel Xeon), summing to 24 s.", "Together these used 21 vCPU-minutes."]}}